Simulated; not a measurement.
{"formula": "Rh5Zn", "space_group": "C2/m", "property": "Bader charges", "method": {"name": "r²SCAN, with Bader's analysis of the density", "program": "our DFT code", "known_error": "In our tests on over 100 crystals, our DFT code's and VASP's mean charges of an element differed by 0.01 e in the median, and by about 0.3 e at most, in perchlorates, where our DFT code's match a calculation with all the electrons."}, "notes": ["A Bader charge is not an oxidation state: in a salt it's usually smaller, and in an alloy it also counts how the atoms share the space.", "Our own script averages the atoms' charges, and gives any maximum of the density on a bond between two like atoms of a non-metal or metalloid to those atoms.", "Electrons between the atoms, as in an electride, count as an atom's unless the density has a maximum there."], "structure": {"cell": {"a": 4.66, "b": 8.038, "c": 4.652, "beta": 109.76}, "sites": [["Rh", "2a", 0, 0, 0], ["Rh", "4g", 0, 0.3348, 0], ["Rh", "4h", 0, 0.1679, 0.5], ["Zn", "2d", 0, 0.5, 0.5]], "relaxed_in": "r²SCAN", "starting_structure": "a calculated one from the Alexandria database"}, "values": {"mean_charges_e": {"Rh": -0.1, "Zn": 0.51}, "mean_basin_volumes_Å3": {"Rh": 14.3, "Zn": 10.3}}, "ground_state": {"method": "r²SCAN", "program": "our DFT code", "energy_above_hull_meV_per_atom": 47, "magnetic_order": "none"}, "run_times": {"this_property": ["Our DFT code, r²SCAN single point with Bader charges (6 atoms, 972 k-points): 35 s on 4 vCPUs (AMD EPYC)."]}}